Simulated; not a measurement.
{"formula": "Zr5In4", "space_group": "P6_3/mcm", "property": "magnetic ground state among collinear orders", "method": {"name": "r²SCAN", "program": "dft", "known_error": "On metals with no moment on V to Ni or in an f shell in our tests, it told rightly whether a magnet has a net moment or is an antiferromagnet in 4 of 7, gave moments to 7 of 18 that have no magnetic order, and made weak magnets' moments several times too large. Its competing phases and elements may have used any of our builds. Put on one zero, their energies agreed within 0.13 meV per atom in nine of ten, but about one magnetic run in fifty ended in another state."}, "notes": ["The moments are spins alone, and a site's is that within a sphere whose radius is about 0.4 of its atom's shortest bond.", "A label such as Zr1 counts that element's sites, in the structure's order."], "caution": "Some of these results are doubtful; see the notes after them.", "structure": {"cell": {"a": 8.809, "c": 5.997}, "sites": [["Zr", "4d", "1/3", "2/3", 0], ["Zr", "6g", 0.2929, 0, 0.25], ["In", "2b", 0, 0, 0], ["In", "6g", 0.6269, 0, 0.25]], "relaxed_in": "r²SCAN", "starting_structure": "a calculated one from the Alexandria database"}, "values": {"magnetic_order": "antiferromagnetic", "kind_of_order_is_decided_in_this_method": true, "net_moment_μB_per_formula_unit": 0.0, "site_moments_μB": {"Zr1": [0.26, -0.26]}, "list_of_orders": [{"order": "the ground state's order (spins opposed in half of the Zr1–Zr1 pairs at 3.00 Å and all at 5.09 Å)", "energy_meV_per_magnetic_atom": -7.6}, {"order": "spins opposed in half of the Zr1–Zr1 pairs at 3.00 Å and none at 5.09 Å", "energy_meV_per_magnetic_atom": -2.4}, {"order": "no moments", "energy_meV_per_magnetic_atom": 0}]}, "ground_state": {"method": "r²SCAN", "program": "dft", "energy_above_hull_meV_per_atom": 29}, "notes_on_the_results": {"notes": ["By their coarse meshes of k-points, the list's energies can be several meV off.", "Spins are opposed in half of the Zr1–Zr1 pairs at 3.00 Å. DFT often gives a metal weak moments that the real one lacks, so this one's may not be real.", "This is the lowest state found from eight collinear starts. The list's distances and energies, per magnetic atom, are from rougher runs with fewer k-points, on the structure relaxed from parallel spins. With the two compared states relaxed and with the full k-points, this state lies 7.3 meV per magnetic atom below the state without moments. The atoms that count as magnetic here are 2/5 of the Zr.", "In its magnetic order, a distortion shifts atoms by up to 0.01 Å, which is averaged out in the structure that is given."]}}